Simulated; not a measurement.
{"formula": "La5Sn2Te2", "space_group": "Cmce", "property": "Mössbauer parameters", "of": {"nucleus": "119Sn"}, "method": {"name": "r²SCAN+rVV10", "program": "dft", "known_error": "In our tests its isomer shifts missed 27 measured ones by 0.12 mm/s on average, and its splittings were typically a quarter off, and too large for tin(II)."}, "notes": ["The parameters are for atoms at rest. Velocities are for the γ ray of 23.87 keV. The splitting has the sign of eQVzz, for the excited level's tabulated quadrupole moment Q of −132 mb (Stone, IAEA, INDC(NDS)-0833, 2021).", "The hyperfine field rests on the calculated magnetic order, leaves out its orbital and dipolar parts, and isn't given as a value. At Sb in Pd₂MnSb it was 15% too large (Phys. Rev. C 13, OSTI 7362589).", "The isomer shift is against CaSnO₃ or SnO₂, from the density at the nucleus by a straight line that is fitted to the measured shifts of 27 sites. How well it ranks similar crystals hasn't been tested.", "Spin–orbit coupling is left out, which can move the gradients at and beside Sn and Te. In our tests it moved some heavy elements' by next to nothing, and Bi's in Bi₂Se₃ by over half.", "The gradients are those of the magnetic state, whose order, uneven filling of the orbitals or slight distortion can give a site a gradient or an asymmetry that the structure's symmetry forbids."], "caution": "The crystal's structure or ground state is in some doubt; see the notes after the results.", "values": {"sites": {"Sn": {"isomer_shift_mm_per_s": 1.87, "quadrupole_splitting_mm_per_s": -1.09, "Vzz_1e21_V_per_m2": 13.1, "asymmetry": 0.22, "Vzz_axis": "towards a neighbouring Sn", "contact_hyperfine_field_T": null}}}, "structure": {"cell": {"a": 16.215, "b": 8.508, "c": 8.534}, "sites": [["La", "4a", 0, 0, 0], ["La", "16g", 0.1344, 0.1714, 0.3315], ["Sn", "8f", 0, 0.1276, 0.6278], ["Te", "8d", 0.203, 0, 0]], "relaxed_in": "r²SCAN+rVV10", "starting_structure": "a calculated one from the Alexandria database"}, "ground_state": {"method": "r²SCAN+rVV10", "program": "dft", "energy_above_hull_meV_per_atom": 31, "magnetic_order": "antiferromagnetic"}, "notes_on_the_results": {"notes": ["At Sn the calculation gives a contact hyperfine field of size 8.1 T.", "By Löwdin's projections, Sn's valence shell holds 1.34 s and 3.02 p electrons, of which the p orbital along the axis of Vzz holds 0.87 electrons, and the two across it 1.08 each on average. These counts move charge from anions to cations, so they compare only between sites with like neighbours, and to about 0.03 electron. In our tests such counts followed large changes of a gradient, but not always those of about 10%. In a few test crystals an s electron was worth about +3.6 mm/s of shift, and a p electron −0.4.", "The remaining notes are on the crystal's structure and ground state.", "Only some starts reach its moments, and DFT often gives such a metal moments that the real one lacks, so this one's may not be real."]}, "run_times": {"this_property": ["r²SCAN+rVV10 single point with electric field gradients, 2 runs (36 atoms, spin-polarised): 4.2 min (48 k-points) and 6.5 min (100 k-points) on 16 vCPUs (AMD EPYC).", "r²SCAN+rVV10 single point (36 atoms, 108 k-points, spin-polarised): 12 min on 16 vCPUs (Intel Xeon).", "Together these used 6.0 vCPU-hours."]}}